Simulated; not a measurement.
{"title": "A matched pair for the selective deposition of Mo: MoO₂Br₂, with SiMe₃(NMe₂) as the inhibitor, on W(110) and on Si₃N₄", "precursor": "MoO₂Br₂ [dibromodioxomolybdenum]", "inhibitor": "SiMe₃(NMe₂) [(dimethylamino)trimethylsilane]", "co-reactant": "H₂ [hydrogen]", "series": ["Selective deposition: each precursor, after SiMe₃(NMe₂) [(dimethylamino)trimethylsilane], on two surfaces. The first is bare W(110), and the second is amorphous Si₃N₄ with 4.3 NH₂ and 4.3 NH per nm²", "Selective deposition: MoO₂Br₂ [dibromodioxomolybdenum], after each inhibitor, on two surfaces. The first is bare W(110), and the second is amorphous Si₃N₄ with 4.3 NH₂ and 4.3 NH per nm²"], "method": "Plane-wave PAW DFT, on periodic slabs. Learned potentials quenched any glass and proposed the poses and paths, and r²SCAN+rVV10 refined the lowest, so it gives the structures, bond lengths and charges. The other functionals' energies are single points on those structures, with hybrids only where the slab has a gap. A lower pose or path may exist, and only a few sorts of first reaction were searched. On a layer those were up to three sorts at what is left of the surface, and one attack on the inhibitor.", "known_errors": "Such calculations failed our test of whether they predict a measured selectivity. A kinetic rule, which we fixed beforehand, turned their energies into a call of growth on one surface, on the other, or with no selectivity. It was right for 22 of 50 published cases (44%), where always saying “no selectivity” is right for 25. Of the 25 selective cases it got 6 and had 3 backwards, and it called 9 of the other 25 selective. Where all the functionals agreed it was right for 19 of 38. On 24 further cases it got 11, as does that same guess. This tests the slabs, the energies and that rule together, and says nothing of any one energy's accuracy. The simpler comparisons of rates that are given here weren't tested themselves, and neither they nor the methods' agreement should be read as a forecast of whether or where a film grows. Each surface is one small, ideal patch, which is taken to stay as it is. A rate is that of the most reactive site that was found, however scarce, so a face with few such sites can seem as reactive as one with many. Steps, grain boundaries, dirt, later reactions, the precursor's decomposition in the gas and the growth of nuclei are left out, so a ratio of first steps' rates isn't a film's selectivity. This method's transition states missed our check against measurements: r²SCAN+rVV10 put 18 of 19, mostly of small molecules on silicon and metals, lower against the gas than experiments do, and was off by 0.38 eV on average (76% of their mean size, or 3.7 decades in a rate at 250 °C), and rev-vdW-DF2 by 0.30 eV (59%). A second check judged r²SCAN+rVV10's mean errors by pass marks that we fixed beforehand. Its measurements are mostly of small molecules, and its desorptions mostly of weakly bound ones, near 200 K. The 55 free-energy barriers to desorption from metals were 22% off, mostly too high, which passes, but is no better than guessing one value for all (rev-vdW-DF2 was 30% off, mostly too low, and misses). Without Au and Ag r²SCAN+rVV10's error is 32%, which would miss. The 31 on bare oxides and graphite were 18% off, which passes (rev-vdW-DF2 was 29% off, and misses). The 20 prefactors of desorption were 1.5 decades off, mostly too high, which only just passes, but is no better than guessing one value for all. The 16 free-energy barriers to a first reaction on metals were 26% off, mostly too low, which misses (rev-vdW-DF2 was 26% off, mostly too low, and misses). The 14 free-energy barriers to a layer's decomposition on metals were 51% off, mostly too high, which misses, and is no better than guessing one value for all (rev-vdW-DF2 was 50% off, and misses). The worst was four times too high, in a perfect layer that left its fragments no free site, and 3 more layers gave no value. The 10 chances that a precursor reacts at a collision were 4.2 decades off, too high in 8, which misses, and is no better than guessing one value for all (rev-vdW-DF2 was 4.0 decades off, too high in 8, and misses). About half of those references are our estimates from the dose that saturates a face, whereas the calculation is for its best site. The 12 chances that H₂ or CH₄ reacts at a collision with a metal were 1.6 decades off, too high in 12, which passes (rev-vdW-DF2 was 1.0 decades off, too high in 10, and passes). The 43 full layers' densities were 27% off, which misses. On metals the outcome was right for 42 of 43 molecules that react on heating, and 18 of 27 that leave whole, which misses. Another 5 of its slowest cases hadn't ended. No rate was checked for a precursor of Mo, Ru or Hf, on a native oxide, or for any precursor on a layer. The Si₃N₄ slab isn't in its lowest form. The values here count from the slab as it was prepared, unless they say otherwise.", "definitions": "Energies are electronic ones, in eV, with no zero-point term. A binding energy, a top and a reaction energy count from the surface and the molecule apart, and are negative where they lie lower. A reaction's top is its highest saddle, or what stands in for one, and its products may lie higher still. Its barrier is that top above the whole molecule's bound state, as it's given. No barrier was searched between that state and the gas or a path's start, so the desorption barrier is taken as the binding's size. A reaction's values are those of the site where its path was followed, and its product may lie lower at another. A table of the fastest reaction's rates takes each method's own fastest at each temperature. But on a layer each reaction's way in from the gas was followed too, and gives the top where it's the harder step. A layer's loss counts from the intact layer, with any co-reactant apart. It's that of one of the better-held molecules, so a weaker one may go sooner, and the last ones later. A method that has no value for it is given r²SCAN+rVV10's in the fates. Those and the uptakes are a freshly dosed layer's, before any co-reactant. A star marks what is bound to the surface, and ·H a molecule or ligand that has taken up a hydrogen.", "rates": {"about": "Rates are by transition-state theory, from each named method's energies on r²SCAN+rVV10's structures, with a value for each temperature. The spread is the range of the methods' logarithms. rev-vdW-DF2 and optB88-vdW are close kin, so their agreement shows little. Gases are ideal, with their translation, rigid rotation, symmetry number and spin. Calculated vibrations are r²SCAN+rVV10's harmonic ones, of the whole molecule and of the surface's light atoms that it engages. A small imaginary one counts as real, and any under 50 cm⁻¹ is raised to that. Vibrations from the clean face are r²SCAN+rVV10's harmonic ones for the same sort of state without the inhibitor, so they leave out any entropy that crowding takes. Estimated vibrations come from a rule of ours, which turns a gas's rigid motions into soft vibrations and is fitted to calculated ones, so their prefactors are only typical ones. On 919 calculated states, most of them outside that fit, it misses the free energy's thermal part by 12% on average (about 13-fold in a rate at 280 °C), and by far more with bulky ligands, so it's shifted to match a like calculated state where there is one. Every site is taken to cover 0.2 nm², to match the calculated one, to ignore its neighbours and to trap each molecule that strikes it while it's empty. Desorption follows from that by detailed balance. “At once” marks a constant over kT/h, about 10¹³ s⁻¹, where this theory fails and no spread is given. A reaction's rate is how fast an unreacted site is converted for good, if that were its only reaction. A product can fall back until its by-product leaves, or until a further step uses it up, which is assumed to take a second. Only the time that a site spends unreacted is counted, so a rate can exceed that step's. A reaction with no barrier, whose product lies below the bound molecule, is taken straight from the gas, with no wait as that molecule, so its rate is an upper limit. A layer's group that leaves as a molecule counts as lost only once it's in the gas. An H atom that splits off an arriving molecule on a metal is assumed not to return. The rate includes the wait for a molecule, so it can't exceed the collisions, and methods that all reach that limit may still differ on the barrier. Tunnelling, other conformers and a weakly bound molecule's free gliding are left out, so the spread isn't the whole error. These are single steps on an ideal face, and not rates of growth.", "celsius": [250, 400, 550], "pressures_Pa": {"precursor": 10, "inhibitor": 100, "co-reactant": 100}}, "surfaces": {"W(110)": {"is": "bare W(110)", "work_function_eV": {"r²SCAN+rVV10": 4.99}}, "Si₃N₄": {"is": "amorphous Si₃N₄ with 4.3 NH₂ and 4.3 NH per nm²", "note": "This is one patch of 1.2 nm² of one glass, whose sites differ from each other and from other patches'. Its top has tetrahedra that share an edge, which may be unusually reactive.", "slab's_band_edges_from_the_vacuum_eV": {"r²SCAN+rVV10": {"highest_filled": -4.53, "lowest_empty": -0.76}, "HSE06-D3(BJ)": {"highest_filled": -5.15, "lowest_empty": -0.75}}}}, "precursor_on_the_clean_surfaces": {"Si₃N₄": {"cell": "1.16 nm², 105 atoms before the gas, 1×1 k-points and 540 eV", "whole_molecule": {"held_by": "1 bond between its Mo and the face's N and 2 hydrogen bonds between its O and the face's H", "shortest_distances_Å": {"its Mo to the face's N": 2.26, "its O to the face's H": 2.25}, "its_most_stretched_bond": "Mo–Br, by 6%", "bader_charge_of_the_bound_molecule_e": -0.24, "binding_energy_eV": {"r²SCAN+rVV10": -1.52, "rev-vdW-DF2": -1.35, "optB88-vdW": -1.52, "HSE06-D3(BJ)": -1.79, "spread": "0.44 eV (29%)"}, "vibrations": "calculated", "desorption": {"log10_prefactor_per_second_at_400_C": 17.8, "log10_rate_constant_per_second": {"r²SCAN+rVV10": [4.6, 7.6, 9.4], "rev-vdW-DF2": [6.3, 8.9, 10.5], "optB88-vdW": [4.6, 7.5, 9.4], "HSE06-D3(BJ)": [2.0, 5.5, 7.7], "spread": [4.3, 3.4, 2.8]}}}, "fastest_reaction_by_r²SCAN+rVV10_at_400_C": {"equation": "N–H* + MoO₂Br₂ → N–MoO₂Br* + HBr (one of its paths)", "sort": "exchange of its Br with the face's N–H", "lengths_at_its_top_Å": {"N–H, parting": 2.17, "Mo–Br, parting": 4.52, "Mo–N, forming": 2.0}, "barrier_eV": {"r²SCAN+rVV10": 0.7, "rev-vdW-DF2": 0.6, "optB88-vdW": 0.62, "HSE06-D3(BJ)": 0.6, "spread": "0.10 eV (14%)"}, "top_eV": {"r²SCAN+rVV10": -0.82, "rev-vdW-DF2": -0.74, "optB88-vdW": -0.9, "HSE06-D3(BJ)": -1.19, "ωB97M-V": -0.96, "spread": "0.45 eV (55%)"}, "reaction_energy_with_the_by_product_in_the_gas_eV": {"r²SCAN+rVV10": -0.35, "rev-vdW-DF2": -0.3, "optB88-vdW": -0.39, "HSE06-D3(BJ)": -0.64, "ωB97M-V": -0.5, "spread": "0.34 eV (97%)"}, "desorption_barrier_of_the_by_product_eV": {"r²SCAN+rVV10": 1.13, "rev-vdW-DF2": 1.03, "optB88-vdW": 1.08, "HSE06-D3(BJ)": 1.24, "ωB97M-V": 1.05, "spread": "0.21 eV (19%)"}, "vibrations": "calculated", "log10_prefactor_per_second_at_400_C": 13.8, "notes_on_the_results": {"doubts": ["Bonds other than its own changed too, and the energies include that.", "At its path's end the HBr has given its proton to another atom, so its desorption energy includes its forming again."]}}, "log10_rate_of_the_fastest_reaction_per_site_per_second": {"r²SCAN+rVV10": [4.1, 4.0, 3.8], "rev-vdW-DF2": [4.1, 4.0, 3.7], "optB88-vdW": [4.1, 4.1, 3.9], "HSE06-D3(BJ)": [4.1, 4.1, 4.0], "spread": [0.0, 0.1, 0.3]}, "other_reactions": [{"equation": "N–H* + MoO₂Br₂ → N–MoOBr₂(OH)*", "no_result": "DFT followed it, but its top, its product or its rate was unsound, so its values are left out. As calculated it wasn't clearly faster than those that are given, though it might be."}, {"equation": "N–H* + MoO₂Br₂ → N–MoO₂Br* + HBr (one of its paths)", "r²SCAN+rVV10": {"reaction_energy_with_the_by_product_in_the_gas_eV": -0.06, "the_same_with_the_product_settled_to_a_lower_form_which_the_rates_do_not_use_eV": -0.19}, "notes_on_the_results": {"doubts": ["At its path's end the HBr has given its proton to another atom, so its desorption energy includes its forming again."]}}, {"equation": "MoO₂Br₂ → MoO₂Br₂*, with new covalent bonds", "doubts": ["Some of these results are doubtful; see the notes after them."], "r²SCAN+rVV10": {"top_eV": -0.27, "reaction_energy_eV": -1.52}, "notes_on_the_results": {"doubts": ["At 400 °C its product mostly falls back.", "Its reaction energy is that of a lower form of the product, to which no way was calculated."]}}]}}, "inhibitor_on_the_clean_surfaces": {"W(110)": {"cell": "1.13 nm², 64 atoms before the gas, 3×3 k-points and 510 eV", "whole_molecule": {"held_by": "1 bond between its N and the face's W", "shortest_distances_Å": {"its N to the face's W": 2.41}, "its_most_stretched_bond": "Si–N, by 6%", "bader_charge_of_the_bound_molecule_e": -0.08, "binding_energy_eV": {"r²SCAN+rVV10": -1.38, "rev-vdW-DF2": -1.11, "optB88-vdW": -1.14, "spread": "0.27 eV (20%)"}, "vibrations": "calculated", "desorption": {"log10_prefactor_per_second_at_400_C": 18.8, "log10_rate_constant_per_second": {"r²SCAN+rVV10": [6.2, 9.0, 10.8], "rev-vdW-DF2": [8.8, 11.1, 12.5], "optB88-vdW": [8.6, 10.9, 12.3], "spread": [2.6, 2.1, 1.7]}}}, "fastest_reaction_by_r²SCAN+rVV10_at_400_C": {"equation": "SiMe₃(NMe₂) → C₅H₁₄NSi* + H*, by C–H scission", "doubts": ["Some of these results are doubtful; see the notes after them."], "sort": "scission of one of its C–H bonds", "lengths_at_its_top_Å": {"C–H, parting": 1.39}, "bader_charge_of_the_gas's_atoms_at_its_end_e": -1.13, "barrier_eV": {"r²SCAN+rVV10": 0.32, "rev-vdW-DF2": 0.34, "optB88-vdW": 0.43, "spread": "0.11 eV (34%)"}, "top_eV": {"r²SCAN+rVV10": -1.06, "rev-vdW-DF2": -0.76, "optB88-vdW": -0.7, "spread": "0.36 eV (34%)"}, "reaction_energy_eV": {"r²SCAN+rVV10": -2.61, "rev-vdW-DF2": -2.16, "optB88-vdW": -2.03, "spread": "0.58 eV (22%)"}, "vibrations": "calculated", "log10_prefactor_per_second_at_400_C": 12.1, "notes_on_the_results": {"doubts": ["By r²SCAN+rVV10 at 400 °C its H could return within a second, so its rate holds only if that H is carried off.", "Its reaction energy is that of a lower form of the product, to which no way was calculated."]}}, "log10_rate_of_the_fastest_reaction_per_site_per_second": {"r²SCAN+rVV10": [5.3, 5.3, 4.9], "rev-vdW-DF2": [5.3, 4.4, 3.4], "optB88-vdW": [5.2, 4.0, 3.0], "spread": [0.1, 1.3, 1.9]}, "other_reactions": [{"equation": "SiMe₃(NMe₂) → SiMe₃* + NMe₂*", "doubts": ["Some of these results are doubtful; see the notes after them."], "r²SCAN+rVV10": {"reaction_energy_eV": -2.57}, "notes_on_the_results": {"doubts": ["No path was found.", "On its path the molecule comes near its periodic image, so the values include that contact."]}}]}, "Si₃N₄": {"cell": "1.16 nm², 105 atoms before the gas, 1×1 k-points and 510 eV", "whole_molecule": {"held_by": "1 hydrogen bond between its N and the face's H", "shortest_distances_Å": {"its N to the face's H": 2.12}, "bader_charge_of_the_bound_molecule_e": 0.01, "binding_energy_eV": {"r²SCAN+rVV10": -0.71, "rev-vdW-DF2": -0.63, "optB88-vdW": -0.85, "HSE06-D3(BJ)": -0.76, "ωB97M-V": -0.79, "spread": "0.22 eV (31%)"}, "vibrations": "calculated", "desorption": {"log10_rate_constant_per_second": {"r²SCAN+rVV10": [12.0, "at once", "at once"], "rev-vdW-DF2": [12.8, "at once", "at once"], "optB88-vdW": [10.7, 12.2, 13.1], "HSE06-D3(BJ)": [11.5, 12.9, "at once"], "ωB97M-V": [11.3, 12.7, "at once"], "spread": [2.1, null, null]}}}, "fastest_reaction_by_r²SCAN+rVV10_at_400_C": {"equation": "N–H* + SiMe₃(NMe₂) → N–SiMe₃* + HNMe₂", "sort": "exchange of its NMe₂ with the face's N–H", "lengths_at_its_top_Å": {"N–H, parting": 1.58, "H–N, forming": 1.1, "Si–N, forming": 2.41}, "barrier_eV": {"r²SCAN+rVV10": 1.38, "rev-vdW-DF2": 1.32, "optB88-vdW": 1.37, "HSE06-D3(BJ)": 1.37, "ωB97M-V": 1.45, "spread": "0.13 eV (9%)"}, "top_eV": {"r²SCAN+rVV10": 0.67, "rev-vdW-DF2": 0.69, "optB88-vdW": 0.52, "HSE06-D3(BJ)": 0.61, "ωB97M-V": 0.66, "spread": "0.17 eV (25%)"}, "reaction_energy_with_the_by_product_in_the_gas_eV": {"r²SCAN+rVV10": -0.42, "rev-vdW-DF2": -0.34, "optB88-vdW": -0.43, "HSE06-D3(BJ)": -0.54, "ωB97M-V": -0.44, "spread": "0.20 eV (48%)"}, "desorption_barrier_of_the_by_product_eV": {"r²SCAN+rVV10": 0.5, "rev-vdW-DF2": 0.45, "optB88-vdW": 0.59, "HSE06-D3(BJ)": 0.53, "ωB97M-V": 0.55, "spread": "0.14 eV (28%)"}, "vibrations": "calculated", "log10_prefactor_per_second_at_400_C": 11.4}, "log10_rate_of_the_fastest_reaction_per_site_per_second": {"r²SCAN+rVV10": [-8.2, -6.6, -5.6], "rev-vdW-DF2": [-8.4, -6.8, -5.7], "optB88-vdW": [-6.8, -5.5, -4.7], "HSE06-D3(BJ)": [-7.7, -6.2, -5.3], "ωB97M-V": [-8.1, -6.6, -5.6], "spread": [1.6, 1.3, 1.0]}}}, "inhibitor_layers": {"W(110)": {"form": "a layer of SiC₅H₁₄N from SiMe₃(NMe₂), held by C–W and N–W bonds (SiMe₃(NMe₂) → SiC₅H₁₄N* + ½ H₂)", "molecules_in_the_cell": 3, "molecules_per_nm2": 2.0, "height_Å": 5.4, "bonds_to_the_face": {"Si–W": {"for_each_molecule": 0.3, "mean_Å": 3.18}, "C–W": {"for_each_molecule": 2.3, "mean_Å": 2.36}, "N–W": {"for_each_molecule": 1.0, "mean_Å": 2.4}}, "share_of_the_face_hidden_from_above": 0.84, "widest_opening_from_above_Å": 1.4, "widest_opening_with_one_missing_Å": 7.0, "energy_of_adding_the_first_eV": {"r²SCAN+rVV10": -1.63, "rev-vdW-DF2": -1.39, "optB88-vdW": -1.34, "spread": "0.29 eV (18%)"}, "loss_by_heat": {"equation": "C₅H₁₄NSi* → CH₂* + C₄H₁₂NSi*", "doubts": ["Only the scission of one of each molecule's Si–C bonds was searched. Its other bonds may part far sooner.", "Some of these results are doubtful; see the notes after them."], "top_eV": {"r²SCAN+rVV10": 0.15, "rev-vdW-DF2": 0.16, "optB88-vdW": 0.23, "spread": "0.08 eV (53%)"}, "reaction_energy_eV": {"r²SCAN+rVV10": -0.3, "rev-vdW-DF2": -0.24, "optB88-vdW": -0.12, "spread": "0.18 eV (60%)"}, "vibrations": "calculated and estimated", "log10_rate_of_crossing_its_top_per_molecule_per_second": {"r²SCAN+rVV10": [11.0, 11.4, 11.6], "rev-vdW-DF2": [10.9, 11.2, 11.5], "optB88-vdW": [10.2, 10.7, 11.1], "spread": [0.8, 0.7, 0.5]}, "notes_on_the_results": {"doubts": ["By r²SCAN+rVV10 at 400 °C its product mostly falls back, so its rate of crossing is an upper limit on its decomposing by this path.", "In C₅H₁₄NSi* → CH₂* + C₄H₁₂NSi* nothing was followed to the gas. Its products lie where the path ended, which may be far above their lowest places. So the molecule may decompose nearly as fast as it crosses that top."]}}, "loss_by_H₂": {"equation": "C₅H₁₄NSi* + H₂ → SiMe₃(NMe₂) + H*", "doubts": ["Some of these results are doubtful; see the notes after them."], "top_eV": {"r²SCAN+rVV10": 0.24, "rev-vdW-DF2": 0.26, "optB88-vdW": 0.22, "spread": "0.04 eV (17%)"}, "reaction_energy_with_the_by_product_in_the_gas_eV": {"r²SCAN+rVV10": 0.5, "rev-vdW-DF2": 0.46, "optB88-vdW": 0.57, "spread": "0.11 eV (22%)"}, "vibrations": "calculated", "log10_rate_per_molecule_per_second": {"r²SCAN+rVV10": [-1.5, 1.7, 2.7], "rev-vdW-DF2": [-0.5, 2.0, 2.6], "optB88-vdW": [-0.6, 2.2, 2.9], "spread": [1.0, 0.5, 0.3]}, "notes_on_the_results": {"doubts": ["Its path passes through a minimum at -1.58 eV in r²SCAN+rVV10, and its rate includes the wait there, with another state's vibrations standing in for that minimum's.", "Its saddle is very loose, or another motion's.", "The layer is crowded, in that its weakest molecule gains 0.3 eV less than a lone one in r²SCAN+rVV10. Any one molecule's loss can relieve that, so a fast loss may only thin the layer."]}}}, "Si₃N₄": {"no_layer": "No layer was built, since by r²SCAN+rVV10 the whole molecule leaves within a second even at 100 °C, and no reaction that was found would leave a lasting product within an hour at 1 kPa and up to 400 °C."}}, "precursor_on_a_full_layer": {"W(110)": {"note": "These take the layer as given, though r²SCAN+rVV10 doesn't show it to stay at 250 or 400 or 550 °C.", "cell": "1.48 nm², with 147 atoms in the slab and its layer, 2×2 k-points and a cutoff of 540 eV", "not_searched": ["No further reaction was searched, since in the learned potential the precursor reacts freely with the face itself."], "whole_molecule": {"held_by": "bonding of its Mo to the face's W, bonding of its O to the face's W, bonding of its Mo to an inhibitor's H, bonding of its Mo to an inhibitor's C and bonding of its Br to the face's W", "shortest_distances_Å": {"its Mo to the face's W": 2.53}, "height_of_its_Mo_above_the_undisturbed_layer's_highest_heavy_atom_Å": -2.9, "bader_charge_of_the_bound_molecule_e": -2.58, "binding_energy_eV": {"r²SCAN+rVV10": -4.67, "rev-vdW-DF2": -3.97, "optB88-vdW": -3.98, "spread": "0.70 eV (15%)"}, "vibrations": "estimated", "desorption": {"log10_prefactor_per_second_at_400_C": 19.1, "log10_rate_constant_per_second": {"r²SCAN+rVV10": [-25.2, -15.3, -9.1], "rev-vdW-DF2": [-18.5, -10.1, -4.8], "optB88-vdW": [-18.6, -10.1, -4.8], "spread": [6.7, 5.2, 4.3]}}}, "fastest_reaction_by_r²SCAN+rVV10_at_400_C": {"equation": "MoO₂Br₂ → MoO₂Br* + Br*", "doubts": ["Some of these results are doubtful; see the notes after them."], "sort": "scission of its Mo–Br bond", "lengths_at_its_top_Å": {"Mo–Br, parting": 3.12}, "barrier_eV": {"r²SCAN+rVV10": 0.37, "rev-vdW-DF2": 0.38, "optB88-vdW": 0.37, "spread": "0.01 eV (3%)"}, "top_eV": {"r²SCAN+rVV10": -4.3, "rev-vdW-DF2": -3.59, "optB88-vdW": -3.6, "spread": "0.71 eV (17%)"}, "reaction_energy_eV": {"r²SCAN+rVV10": -4.37, "rev-vdW-DF2": -3.69, "optB88-vdW": -3.71, "spread": "0.68 eV (16%)"}, "vibrations": "from the clean face and estimated", "log10_prefactor_per_second_at_400_C": 13.2, "notes_on_the_results": {"doubts": ["By r²SCAN+rVV10 at 400 °C its product mostly falls back, so its rate rests on the assumed further step, and would be higher if that is quicker.", "Its own way in had a hump, which isn't counted, since in the learned potential another pose gets to the face more easily. No path between the two was searched."]}}, "log10_rate_of_the_fastest_reaction_per_site_per_second": {"r²SCAN+rVV10": [-2.7, -1.9, -1.4], "rev-vdW-DF2": [-2.4, -1.7, -1.2], "optB88-vdW": [-2.3, -1.6, -1.1], "spread": [0.4, 0.3, 0.3]}}}, "precursor_on_a_layer_with_one_molecule_missing": {"W(110)": {"note": "These take the layer as given, though r²SCAN+rVV10 doesn't show it to stay at 250 or 400 or 550 °C.", "cell": "1.48 nm², with 126 atoms in the slab and its layer, 2×2 k-points and a cutoff of 540 eV", "not_searched": ["No further reaction was searched, since in the learned potential the precursor reacts freely with the face itself."], "whole_molecule": {"held_by": "bonding of its Mo to the face's W, bonding of its O to the face's W and bonding of its Br to the face's W", "shortest_distances_Å": {"its Br to the face's W": 2.66, "its O to the face's W": 1.87, "its Mo to the face's W": 2.57}, "height_of_its_Mo_above_the_undisturbed_layer's_highest_heavy_atom_Å": -2.5, "bader_charge_of_the_bound_molecule_e": -1.57, "binding_energy_eV": {"r²SCAN+rVV10": -5.08, "rev-vdW-DF2": -4.63, "optB88-vdW": -4.72, "spread": "0.45 eV (9%)"}, "vibrations": "estimated", "desorption": {"log10_prefactor_per_second_at_400_C": 19.1, "log10_rate_constant_per_second": {"r²SCAN+rVV10": [-29.2, -18.4, -11.6], "rev-vdW-DF2": [-24.9, -15.0, -8.8], "optB88-vdW": [-25.7, -15.7, -9.4], "spread": [4.3, 3.4, 2.8]}}}, "fastest_reaction_by_r²SCAN+rVV10_at_400_C": {"equation": "MoO₂Br₂ → its products* (Mo–Br parted)", "doubts": ["Some of these results are doubtful; see the notes after them."], "sort": "the reaction of a pose as DFT relaxed it", "reaction_energy_eV": {"r²SCAN+rVV10": -5.87, "rev-vdW-DF2": -5.32, "optB88-vdW": -5.32, "spread": "0.55 eV (9%)"}, "vibrations": "estimated", "notes_on_the_results": {"doubts": ["No barrier was found on the path to its product, so its rate is an upper limit.", "That nothing hinders its way from the gas is the learned potential's finding alone."]}}, "log10_rate_of_the_fastest_reaction_per_site_per_second": {"r²SCAN+rVV10": [4.1, 4.1, 4.0], "rev-vdW-DF2": [4.1, 4.1, 4.0], "optB88-vdW": [4.1, 4.1, 4.0], "spread": [0.0, 0.0, 0.0]}, "other_reactions": [{"equation": "MoO₂Br₂ → MoO₂Br* + Br*", "r²SCAN+rVV10": {"top_eV": -5.31, "reaction_energy_eV": -5.7}}]}}, "comparison": {"about": "These are calculated steps on ideal slabs, and no forecast of whether or where a film grows, even where the methods agree. A rule that we built on such steps called 22 of 50 published cases of selective deposition rightly (44%), where always saying “no selectivity” gets 25. What follows comes from the same states as the rates above. The precursor's uptake is how often an empty site gains it for at least a second. Where the bound molecule stays that long, every collision is assumed to count, less any that a calculated saddle before that state turns back. Otherwise it's the collisions times the chance of its likeliest reaction that leaves its central atom there. It has a range where a product can fall back or carry that atom off, or where the whole molecule, if it ignored its neighbours, would fill most sites but leaves within a second, as the further step that uses that state up takes a second or no time. Where r²SCAN+rVV10 has a by-product leave within that second, its calculated exit is the further step, and gives no range. By our own criterion the inhibitor stays where a lone molecule takes the layer's form within 100 s at 100 Pa, and then can't return to the gas within a second. A form that loses an H to a metal, or an acidic one to a bare metallic nitride's N or a metal's adsorbed O (whose hop to the metal is assumed), stays instead unless it's over 0.2 eV uphill in free energy, with that H adsorbed or gone as H₂ at 0.1 Pa, and always where we lack the H's energy. The layer is then taken to be complete, unless heat removes one of its molecules, or takes one over the top of a scission on a metal (other than a β hydrogen's), within a second, which may only thin it, and the precursor then has no rate. Nor has it where a form that wouldn't last crosses such a top, or loses one of two fragments other than H, sooner than it returns to the gas. Otherwise, where no form stays the surface is taken to be clean, though a few molecules may still break there, and where only another form does, whose layer wasn't calculated, the precursor has no rate. A layer is full by our own cut-off on what a further molecule gains, and a missing molecule's site is as it was before the inhibitor came. Further bonds, cross-links and reactions of a molecule's leftover ligands are left out, and only a few sorts of loss were searched. A form that has given off a by-product is assumed not to return, though on a hydroxylated oxide it might, by taking a neighbouring OH's proton.", "the_inhibitor's_fate": {"W(110)": {"note": "These leave out a possible way of decomposing, which wasn't searched.", "r²SCAN+rVV10": ["thins or decomposes", "thins or decomposes", "thins or decomposes"], "rev-vdW-DF2": ["thins or decomposes", "thins or decomposes", "thins or decomposes"], "optB88-vdW": ["thins or decomposes", "thins or decomposes", "thins or decomposes"]}, "Si₃N₄": {"r²SCAN+rVV10": ["reacts too slowly to stay", "reacts too slowly to stay", "reacts too slowly to stay"], "rev-vdW-DF2": ["reacts too slowly to stay", "reacts too slowly to stay", "reacts too slowly to stay"], "optB88-vdW": ["reacts too slowly to stay", "reacts too slowly to stay", "reacts too slowly to stay"], "HSE06-D3(BJ)": ["reacts too slowly to stay", "reacts too slowly to stay", "reacts too slowly to stay"], "ωB97M-V": ["reacts too slowly to stay", "reacts too slowly to stay", "reacts too slowly to stay"]}}, "log10_of_the_precursor's_uptake_on_W(110)_over_that_on_Si₃N₄": {"without the inhibitor": {"r²SCAN+rVV10": [0.0, 0.0, 0.2], "rev-vdW-DF2": [0.0, 0.1, 0.3], "optB88-vdW": [0.0, 0.0, 0.1], "spread": [0.0, 0.1, 0.2]}}, "at_400_C": {"the inhibitor": "By r²SCAN+rVV10, on W(110) the inhibitor thins or decomposes, and on Si₃N₄ it reacts too slowly to stay. On W(110) the layer's form lasts only if the H that it loses is carried off. On W(110) heat breaks up a better-held molecule of the layer in very roughly 10^-11 s (C₅H₁₄NSi* → CH₂* + C₄H₁₂NSi*, -0.3 eV), though its fragments may rejoin. What that leaves can differ from the calculated gap. On W(110) H₂ removes a better-held molecule of the layer in very roughly 10^-2 s (C₅H₁₄NSi* + H₂ → SiMe₃(NMe₂) + H*, +0.5 eV), which may only thin it, as it's crowded. What that leaves can differ from the calculated gap.", "without the inhibitor": "By r²SCAN+rVV10, on W(110) the precursor binds by 5.6 eV and stays, and is assumed to be taken up at every collision, which is an upper limit, as any barrier on its way in is left out. On Si₃N₄ the precursor is taken up by reacting (N–H* + MoO₂Br₂ → N–MoO₂Br* + HBr (one of its paths)), at about 10^4 s⁻¹. Its calculated uptake is within tenfold on the two by all 3 methods. It's over 1 s⁻¹ on both by all 3 methods."}}, "run_times": {"about": "Measured hours of all the calculations that this pair draws on, most of which other records share. A card is a GPU.", "programs": ["dft", "dft", "PET-MAD-S 1.6.0", "simple-dftd3 1.7"], "r²SCAN+rVV10": {"core_hours": 2262.43}, "rev-vdW-DF2": {"core_hours": 152.33}, "optB88-vdW": {"core_hours": 128.66}, "HSE06-D3(BJ)": {"core_hours": 5.5, "card_hours": 0.09}, "ωB97M-V": {"core_hours": 8.02, "card_hours": 0.11}, "searches, and other runs": {"core_hours": 376.29, "card_hours": 0.18}}}